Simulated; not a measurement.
{"formula": "Sc6Fe", "space_group": "Pnma", "property": "relaxed structure and formation energy", "method": {"name": "r²SCAN", "program": "dft", "known_error": "On magnetic metals in our tests, it missed measured formation enthalpies by 0.08 eV per atom and volumes by 2% on average. Its competing phases and elements may have used any of our builds. Put on one zero, their energies agreed within 0.13 meV per atom in nine of ten, but about one magnetic run in fifty ended in another state."}, "notes": ["A learned potential took the relaxation's first steps, and DFT finished it. No distortion of lower symmetry was looked for, except any that an order of spins or orbitals brings, so the crystal may be unstable against one.", "The hull is built from a list of measured and predicted phases of these elements, in the same method. Most of those were relaxed by a learned potential and then loosely by DFT, which in a few left the potential's cell as it was.", "In our tests the cohesive energies of 22 transition metals missed by 0.4 eV per atom on average, and a compound carries its elements' errors in proportion.", "The states at the Fermi level are averaged over about 0.1 eV.", "A label such as Sc1 counts that element's sites, in the structure's order.", "The formation energy is relative to hcp Sc (ferromagnetic in r²SCAN, unlike the real metal; the moments lower that metal by about 40 meV per Sc atom) and ferromagnetic bcc Fe.", "Our list of phases has no other structure of this formula, so none was compared.", "r²SCAN puts the magnetic metals Cr, Fe and Co too low in energy beside many of their compounds, so one that has been made can seem unstable, most of all where that element is among its competing phases. In our tests, the formation energies of CoSb, Co₂P, Zr₂Co, HfCo₂, FeGe, FeSi and Cr₃Si lay about 0.1 to 0.2 eV per atom above measured ones, but those of Pt's alloys with Cr or Fe (CrPt₃, FePt, FePt₃ and Fe₃Pt) lay about as far below.", "r²SCAN can give a metal moments that are too large, or that the real one lacks, and can choose the wrong order."], "caution": "Some of these results are doubtful; see the notes after them.", "values": {"formation_energy_eV_per_atom": 0.071, "energy_above_hull_meV_per_atom": 106, "cohesive_energy_eV_per_atom": 4.05, "band_gap_eV": 0.0, "states_at_fermi_level_per_eV_per_atom": 0.77, "unenhanced_sommerfeld_coefficient_mJ_per_K2_per_mol_of_atoms": 1.81, "density_g_per_cm3": 3.39, "volume_Å3_per_atom": 22.75, "magnetic_order": "antiferromagnetic", "kind_of_order_is_decided_in_this_method": false, "net_moment_μB_per_formula_unit": 0.0, "dimensions_of_bonding": 3, "is_polar": false, "nearest_neighbours_Å": {"Sc–Fe": 2.46}, "neighbours": {"Sc1": "1 Fe at 2.46 Å and 12 Sc at 3.21 to 3.46 Å", "Sc2": "1 Fe at 2.46 Å and 12 Sc at 3.21 to 3.53 Å", "Sc3": "1 Fe at 2.47 Å and 12 Sc at 3.19 to 3.53 Å", "Sc4": "1 Fe at 2.46 Å and 12 Sc at 3.20 to 3.55 Å", "Fe": "6 Sc (4 at 2.46 and 2 at 2.47 Å) [octahedron]"}, "lowest_mixture_of_other_formulas": [{"formula": "Sc", "share_of_atoms": 0.786}, {"formula": "ScFe2", "space_group": "Fd-3m", "share_of_atoms": 0.214, "formation_energy_eV_per_atom": -0.164, "structure_is_from": "the Materials Project"}], "energy_above_that_mixture_meV_per_atom": 106}, "structure": {"cell": {"a": 10.904, "b": 10.088, "c": 5.791}, "sites": [["Sc", "4c", 0.0063, 0.25, 0.2286], ["Sc", "4c", 0.2562, 0.25, 0.9345], ["Sc", "8d", 0.0015, 0.5751, 0.2578], ["Sc", "8d", 0.2427, 0.5742, 0.907], ["Fe", "4c", 0.1313, 0.25, 0.5813]], "relaxed_in": "r²SCAN", "before_relaxation": {"source": "a calculated one from the Alexandria database", "space_group": "Pnma", "cell": {"a": 10.937, "b": 10.045, "c": 5.776}, "sites": [["Sc", "4c", 0.0058, 0.25, 0.2269], ["Sc", "4c", 0.2571, 0.25, 0.9324], ["Sc", "8d", 0.0038, 0.5734, 0.2577], ["Sc", "8d", 0.2418, 0.5745, 0.9092], ["Fe", "4c", 0.1293, 0.25, 0.5817]]}}, "notes_on_the_results": {"notes": ["The magnetic order is undecided, since the lowest states are too close to rank with confidence."]}, "run_times": {"relaxation_and_ground_state": ["The learned potential PET-OMat, first guess at the structure, which DFT may not use (28 atoms): 6 s on 4 vCPUs (AMD EPYC).", "r²SCAN single point (28 atoms, 16 k-points, spin-polarised): 81 s on 4 vCPUs (Intel Xeon).", "r²SCAN single point, 62 runs: from 12 s (28 atoms, 72 k-points, light settings) to 5.4 min (56 atoms, 36 k-points, spin-polarised, light settings) on 16 vCPUs, summing to 2.1 h.", "r²SCAN relaxation, 6 runs (28 atoms, spin-polarised): from 1.8 min (54 k-points, 8 steps) to 8.7 min (160 k-points, 5 steps) on 16 vCPUs (Intel Xeon), summing to 22 min.", "r²SCAN single point with band energies (28 atoms, 160 k-points, bands at 144 k-points, spin-polarised): 3.4 min on 16 vCPUs (Intel Xeon).", "Together these used 40 vCPU-hours."]}}